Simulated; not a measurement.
{"formula": "CsK2TlI4", "space_group": "P2/m", "property": "spin–orbit splittings at the band edges", "method": {"name": "r²SCAN with spin–orbit coupling", "program": "dft", "known_error": "In our tests on 11 semiconductors with no atom heavier than tellurium, r²SCAN's split-off energies were typically 5% under the measured ones (in Carrier and Wei, arXiv:cond-mat/0403409), while its gaps are usually too narrow, and its spin splittings have had only one test against measurement (Sakano et al., arXiv:1205.3005)."}, "notes": ["The bands, and so the gap, were made self-consistent with spin–orbit coupling, with no atom moved.", "The crystal has an inversion, which with time reversal keeps every level twofold, so no band's spins are split.", "Coordinates of k are in the reciprocal axes of the conventional cell.", "The remaining notes are on the crystal's structure and ground state.", "Without spin–orbit coupling, the gap in r²SCAN+rVV10 of a halide of Tl or Pb is typically about 10% too narrow.", "With spin–orbit coupling a gap in r²SCAN+rVV10 is usually too narrow, so it needn't be nearer the real one than the gap without."], "caution": "Some of these results are doubtful; see the notes after them.", "values": {"r²SCAN_gap_without_the_coupling_eV": 3.85, "r²SCAN_gap_with_the_coupling_eV": 3.43, "valence_top_at": "zone-boundary point k = (0, 0, 0.5)", "conduction_bottom_at": "zone-boundary point k = (0.5, 0, 0)", "valence_spin_splitting_meV": 0, "valence_spin_splitting_coefficient_α_eV_Å": 0, "conduction_spin_splitting_meV": 0, "conduction_spin_splitting_coefficient_α_eV_Å": 0}, "structure": {"cell": {"a": 8.752, "b": 5.037, "c": 8.839, "beta": 109.12}, "sites": [["Cs", "1a", 0, 0, 0], ["K", "1f", 0, 0.5, 0.5], ["K", "1g", 0.5, 0, 0.5], ["Tl", "1e", 0.5, 0.5, 0], ["I", "2m", 0.2596, 0, 0.7415], ["I", "2n", 0.2692, 0.5, 0.2681]], "relaxed_in": "r²SCAN+rVV10", "starting_structure": "a calculated one from the Alexandria database"}, "ground_state": {"method": "r²SCAN+rVV10", "program": "dft", "energy_above_hull_meV_per_atom": 30, "magnetic_order": "none"}, "notes_on_the_results": {"notes": ["Without the coupling, the conduction edge at the zone-boundary point k = (0.5, 0, 0) has three levels within 1.20 eV. With it, the second pair of levels there lies 985 meV higher than the first, and the third 1.58 eV higher. The closest fit to one threefold level has a split-off energy of 863 meV. That doesn't count as a value, since levels so far apart may be unrelated, and fit by chance.", "Without the coupling, the valence edge isn't a threefold level that lies clear of the other bands, so it gets no split-off energy."]}, "run_times": {"this_property": ["r²SCAN single point, 2 runs (8 atoms): 10 s (32 k-points) and 23 s (120 k-points) on 4 vCPUs (Intel Xeon).", "r²SCAN single point with band energies, 2 runs (8 atoms, 32 k-points): 16 s (bands at 11 k-points) and 23 s (bands at 47 k-points) on 4 vCPUs (Intel Xeon).", "r²SCAN+SOC single point with band energies (8 atoms, 32 k-points, with a search for the band edges over many further k-points): 16 s on 16 vCPUs (Intel Xeon).", "Together these used 9.1 vCPU-minutes."]}}